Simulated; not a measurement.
{"material": "amorphous Al₀.₇La₀.₃O₁.₅ on Si", "family": "amorphous insulators on silicon, germanium and other cubic channels", "design": {"channel": "Si", "host": "Al", "guest": "La", "share": 0.3, "nitrogen": 0}, "what": "one cell of amorphous Al₀.₇La₀.₃O₁.₅", "formula": "Al31La13O66", "method": "Quenched from the melt with the learned potential PET-MAD, which also gave the vibrations, and relaxed with its cell in r²SCAN (our DFT code). The gap with vibrations is from one snapshot, so its difference from the gap at rest is noisy. A gap is at Γ. It passes over one filled level for every 20 anions, and up to as many empty ones that are spread over fewer than ten atoms. Our DFT code is version 0.2.0, and VASP is version 6.6.1, in our patched build r10. PET-MAD gives forces in two ways, as the gradient of its energy and by a quicker direct prediction, which needn't agree with it. This cell was quenched with the gradient, and the glasses in the method's own check against measurements with the direct forces. The optical permittivity is from r²SCAN in VASP.", "check_against_measurements": {"summary": "This method failed its check, against internal photoemission from one group on 12 channels and photoemission from seven groups on silicon. Between channels, a change in the insulator's conduction edge over the channel's valence edge was 0.68 eV off (root mean square), where 0.5 was allowed and predicting no change gives 0.70. A change of insulator was 0.69 eV off for electrons, against 0.64, and 0.87 for holes, against 0.92. Without silica, both were about twice as far off as predicting no change. Against internal photoemission, the conduction edges of insulators other than silica lay 0.5 eV too low on silicon, on average, and 0.5 eV too high on germanium. Barriers for holes were 0.7 eV too high on average, and Al₂O₃'s and HfO₂'s on silicon 0.9 to 2.3 eV too high. Nine of the alloy channels weren't compared, SiGe among them. The channel's gap, which the barrier for electrons subtracts, is unchecked, as are the density, the permittivity and the bonds.", "properties": {}}, "caveats": ["By our own rule, a cell is partly crystallised if its cations' strongest Bragg peak is over half a perfect crystal's. Glassy ones have 0.15 to 0.4 of it, and some lie between.", "The hybrid's gaps of these glasses can miss those of real films by about 2 eV either way. Silica's is 9.9 eV against a measured 8.9 (Afanas'ev and Stesmans, 2000)."], "quench_ps": 13.8, "partly_crystallised": false, "density_g_cm3": 4.157, "optical_permittivity_zz": 3.136, "gap_ev": {"r2scan": 4.454, "hse06": 5.582, "dielectric_dependent_pbe0": 6.978, "dielectric_dependent_pbe0_with_vibrations": 6.702}, "cations": {"Al": {"anions_around": 4.226, "median_bond_angstrom": 1.774}, "La": {"anions_around": 7.077, "median_bond_angstrom": 2.516}}, "largest_force_left_ev_angstrom": 0.044, "structure_from_learned_potential": {"lattice_angstrom": [[11.421, 0.0, 0.0], [0.0, 11.421, 0.0], [0.0, 0.0, 11.421]], "sites_fractional": [["O", 0.6515, 0.1907, 0.6115], ["Al", 0.7822, 0.9038, 0.4121], ["O", 0.2809, 0.4242, 0.4676], ["O", 0.2605, 0.8232, 0.0445], ["Al", 0.9937, 0.1566, 0.4712], ["O", 0.5469, 0.525, 0.7965], ["Al", 0.3196, 0.3863, 0.3255], ["O", 0.0302, 0.1186, 0.3259], ["O", 0.269, 0.5813, 0.6405], ["Al", 0.2023, 0.5678, 0.1847], ["O", 0.6433, 0.7931, 0.8179], ["La", 0.6426, 0.6465, 0.6475], ["O", 0.797, 0.2424, 0.9628], ["La", 0.4698, 0.8452, 0.4629], ["O", 0.8809, 0.8975, 0.765], ["O", 0.5068, 0.5147, 0.0308], ["O", 0.2785, 0.9176, 0.4921], ["Al", 0.7133, 0.1539, 0.8607], ["Al", 0.1605, 0.3358, 0.9342], ["O", 0.0751, 0.8519, 0.657], ["O", 0.5832, 0.2288, 0.8525], ["Al", 0.7787, 0.3681, 0.4824], ["Al", 0.7992, 0.1271, 0.5989], ["O", 0.7435, 0.4419, 0.614], ["Al", 0.2977, 0.7282, 0.2925], ["O", 0.2192, 0.0509, 0.6739], ["O", 0.3457, 0.2476, 0.6471], ["O", 0.1589, 0.4603, 0.845], ["Al", 0.5785, 0.4896, 0.397], ["Al", 0.1777, 0.5967, 0.9092], ["O", 0.8028, 0.7979, 0.9985], ["O", 0.3543, 0.6764, 0.4253], ["La", 0.9719, 0.6994, 0.0965], ["O", 0.6577, 0.8413, 0.3431], ["O", 0.3492, 0.6209, 0.1892], ["La", 0.9838, 0.127, 0.8737], ["O", 0.046, 0.905, 0.1509], ["La", 0.1444, 0.3997, 0.6437], ["O", 0.9804, 0.5183, 0.5961], ["Al", 0.3351, 0.6853, 0.7296], ["O", 0.9083, 0.386, 0.7986], ["Al", 0.9697, 0.0172, 0.2236], ["Al", 0.1077, 0.8354, 0.813], ["O", 0.7948, 0.6057, 0.7757], ["O", 0.6591, 0.5136, 0.243], ["O", 0.0756, 0.7058, 0.8794], ["O", 0.4943, 0.9251, 0.0413], ["Al", 0.2805, 0.1605, 0.7583], ["Al", 0.4523, 0.2269, 0.9318], ["O", 0.3745, 0.8579, 0.2674], ["O", 0.2674, 0.0344, 0.1207], ["O", 0.7225, 0.0074, 0.5147], ["O", 0.3295, 0.234, 0.2864], ["Al", 0.4991, 0.5663, 0.1737], ["La", 0.5343, 0.344, 0.6747], ["O", 0.8306, 0.6855, 0.256], ["O", 0.212, 0.2695, 0.0634], ["O", 0.3307, 0.6181, 0.8713], ["O", 0.6831, 0.117, 0.1595], ["O", 0.629, 0.6351, 0.4286], ["O", 0.4953, 0.5005, 0.5378], ["O", 0.1384, 0.5688, 0.0514], ["La", 0.4775, 0.9199, 0.8244], ["Al", 0.8794, 0.3829, 0.9469], ["O", 0.0134, 0.3227, 0.9935], ["O", 0.8246, 0.3171, 0.1967], ["Al", 0.8166, 0.4742, 0.2202], ["Al", 0.4325, 0.4991, 0.899], ["Al", 0.8657, 0.4921, 0.7], ["O", 0.4594, 0.4495, 0.2931], ["O", 0.9738, 0.5122, 0.2158], ["O", 0.9357, 0.1136, 0.1046], ["O", 0.87, 0.8127, 0.5054], ["O", 0.4587, 0.7424, 0.6624], ["O", 0.8421, 0.4654, 0.3841], ["Al", 0.9318, 0.897, 0.6208], ["Al", 0.8037, 0.1935, 0.1112], ["Al", 0.5835, 0.0741, 0.5432], ["La", 0.291, 0.1299, 0.4814], ["O", 0.8462, 0.959, 0.2864], ["O", 0.822, 0.143, 0.7516], ["O", 0.2634, 0.8241, 0.7564], ["La", 0.562, 0.2318, 0.2678], ["O", 0.1142, 0.2355, 0.5168], ["O", 0.8238, 0.4981, 0.0355], ["O", 0.4978, 0.9846, 0.6302], ["O", 0.3812, 0.3557, 0.8816], ["O", 0.5011, 0.0966, 0.416], ["Al", 0.1593, 0.9355, 0.0531], ["Al", 0.311, 0.1824, 0.1356], ["Al", 0.7687, 0.8722, 0.8634], ["La", 0.6741, 0.9135, 0.132], ["O", 0.8601, 0.2366, 0.4994], ["O", 0.3761, 0.1087, 0.8654], ["O", 0.1482, 0.6828, 0.2771], ["O", 0.0983, 0.9564, 0.9107], ["O", 0.942, 0.0448, 0.5689], ["O", 0.1551, 0.231, 0.8177], ["Al", 0.3521, 0.5527, 0.515], ["Al", 0.6794, 0.6865, 0.2906], ["O", 0.6368, 0.3474, 0.4235], ["O", 0.4525, 0.2109, 0.0842], ["Al", 0.3672, 0.903, 0.1203], ["La", 0.0433, 0.3114, 0.201], ["Al", 0.2165, 0.9079, 0.6282], ["La", 0.6799, 0.6193, 0.952], ["O", 0.5852, 0.7027, 0.1649], ["La", 0.9673, 0.6189, 0.4095], ["O", 0.7038, 0.0076, 0.9105], ["O", 0.2012, 0.432, 0.2468]]}, "structure_after_r2scan": {"lattice_angstrom": [[11.701, -0.06, 0.328], [-0.06, 11.359, -0.263], [0.328, -0.263, 11.129]], "sites_fractional": [["O", 0.6497, 0.1912, 0.604], ["Al", 0.7891, 0.8974, 0.4064], ["O", 0.2681, 0.4267, 0.4613], ["O", 0.2958, 0.8468, 0.9967], ["Al", 0.9944, 0.1554, 0.4702], ["O", 0.5498, 0.5272, 0.8054], ["Al", 0.3144, 0.3961, 0.314], ["O", 0.0316, 0.1157, 0.3183], ["O", 0.2668, 0.5711, 0.6489], ["Al", 0.1673, 0.5824, 0.2108], ["O", 0.6448, 0.8092, 0.8132], ["La", 0.6418, 0.6461, 0.6608], ["O", 0.7973, 0.2506, 0.9703], ["La", 0.4857, 0.8285, 0.4587], ["O", 0.8917, 0.8999, 0.7757], ["O", 0.4834, 0.5233, 0.0393], ["O", 0.2644, 0.8808, 0.4609], ["Al", 0.7163, 0.1564, 0.8704], ["Al", 0.1566, 0.3214, 0.9343], ["O", 0.0684, 0.8444, 0.6412], ["O", 0.5862, 0.2169, 0.8513], ["Al", 0.7776, 0.3662, 0.4801], ["Al", 0.7932, 0.1289, 0.5928], ["O", 0.7453, 0.4395, 0.6218], ["Al", 0.2781, 0.756, 0.334], ["O", 0.2269, 0.0366, 0.6499], ["O", 0.3508, 0.2339, 0.6292], ["O", 0.1645, 0.4559, 0.8683], ["Al", 0.5783, 0.4911, 0.3944], ["Al", 0.177, 0.6019, 0.9198], ["O", 0.7894, 0.7953, 0.0036], ["O", 0.3591, 0.6735, 0.436], ["La", 0.9609, 0.7141, 0.0948], ["O", 0.6684, 0.8345, 0.3392], ["O", 0.3164, 0.642, 0.2093], ["La", 0.9751, 0.1115, 0.8691], ["O", 0.0652, 0.9042, 0.1332], ["La", 0.1345, 0.4004, 0.651], ["O", 0.9808, 0.521, 0.607], ["Al", 0.3302, 0.6824, 0.7321], ["O", 0.9176, 0.3909, 0.8026], ["Al", 0.9783, 0.0116, 0.2113], ["Al", 0.0995, 0.8267, 0.7991], ["O", 0.7888, 0.6054, 0.7916], ["O", 0.6741, 0.5066, 0.2533], ["O", 0.0748, 0.6988, 0.8705], ["O", 0.5062, 0.9339, 0.0434], ["Al", 0.2794, 0.1507, 0.7423], ["Al", 0.4501, 0.2246, 0.9204], ["O", 0.3786, 0.8602, 0.2641], ["O", 0.2725, 0.0323, 0.126], ["O", 0.7241, 0.0109, 0.5004], ["O", 0.3269, 0.2408, 0.2822], ["Al", 0.4549, 0.5887, 0.1813], ["La", 0.5304, 0.3418, 0.6708], ["O", 0.8284, 0.6645, 0.2549], ["O", 0.2094, 0.2536, 0.0569], ["O", 0.3276, 0.6194, 0.8752], ["O", 0.6945, 0.1281, 0.1779], ["O", 0.6195, 0.6413, 0.4372], ["O", 0.4875, 0.4925, 0.5378], ["O", 0.137, 0.6225, 0.0686], ["La", 0.4656, 0.913, 0.8257], ["Al", 0.8896, 0.384, 0.9563], ["O", 0.0138, 0.3149, 0.9982], ["O", 0.8484, 0.3277, 0.1968], ["Al", 0.8322, 0.4888, 0.2289], ["Al", 0.4259, 0.5029, 0.9007], ["Al", 0.8623, 0.4909, 0.7094], ["O", 0.4545, 0.4646, 0.2915], ["O", 0.0028, 0.5233, 0.229], ["O", 0.9343, 0.1048, 0.0978], ["O", 0.8598, 0.812, 0.5113], ["O", 0.4596, 0.7384, 0.6755], ["O", 0.8515, 0.4667, 0.3918], ["Al", 0.9307, 0.8994, 0.6207], ["Al", 0.8146, 0.1984, 0.1177], ["Al", 0.5831, 0.0734, 0.5309], ["La", 0.2908, 0.1196, 0.4615], ["O", 0.8643, 0.9335, 0.2741], ["O", 0.8165, 0.1418, 0.7477], ["O", 0.251, 0.8151, 0.737], ["La", 0.5549, 0.2419, 0.2615], ["O", 0.1143, 0.2299, 0.5167], ["O", 0.8383, 0.5078, 0.0466], ["O", 0.5012, 0.9743, 0.6154], ["O", 0.3925, 0.3544, 0.8674], ["O", 0.5028, 0.1006, 0.406], ["Al", 0.179, 0.9385, 0.0309], ["Al", 0.3111, 0.1816, 0.1304], ["Al", 0.7688, 0.874, 0.8696], ["La", 0.6713, 0.9236, 0.1391], ["O", 0.862, 0.2365, 0.4948], ["O", 0.3701, 0.1076, 0.8525], ["O", 0.1346, 0.6968, 0.3271], ["O", 0.1051, 0.9559, 0.8962], ["O", 0.9381, 0.0427, 0.5639], ["O", 0.1534, 0.2219, 0.8065], ["Al", 0.3499, 0.5453, 0.5156], ["Al", 0.6781, 0.6729, 0.2895], ["O", 0.6377, 0.3502, 0.4236], ["O", 0.4501, 0.2122, 0.0756], ["Al", 0.3745, 0.9052, 0.1173], ["La", 0.049, 0.3117, 0.2107], ["Al", 0.2113, 0.8903, 0.6071], ["La", 0.6759, 0.6062, 0.9731], ["O", 0.5728, 0.6927, 0.1801], ["La", 0.9655, 0.6282, 0.4326], ["O", 0.7318, 0.0171, 0.9327], ["O", 0.2088, 0.4365, 0.2257]]}, "run_times": ["r²SCAN and HSE06 on the channel's crystal in our DFT code (8 atoms): 26 s on 16 vCPUs (Intel Xeon).", "melt and quench of the insulator on the channel with PET-MAD, 10 runs (229 atoms): 873 to 1,514 s each on 16 vCPUs (AMD EPYC, Intel Xeon).", "r²SCAN relaxation of the stack in our DFT code, 10 runs (229 atoms): 102 to 176 s each on 16 vCPUs (AMD EPYC, Intel Xeon).", "melt, quench and vibrations of the glass with PET-MAD, on its energy's gradient, 6 runs (110 atoms): 4,251 to 4,314 s each on 4 vCPUs (AMD EPYC).", "r²SCAN relaxation of the glass in our DFT code, 6 runs (110 atoms): 75 to 379 s each on 16 vCPUs (AMD EPYC, Intel Xeon).", "levels of the glass in our DFT code, once with HSE06 and twice with dielectric-dependent PBE0, 6 runs (110 atoms): 180 to 323 s each on 16 vCPUs (AMD EPYC)."]}